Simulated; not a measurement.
{"formula": "Sc4Sb2AsTe", "space_group": "P2/m", "property": "Mössbauer parameters", "of": {"nucleus": "121Sb"}, "method": {"name": "r²SCAN", "program": "dft", "known_error": "In our tests its isomer shifts missed 16 measured ones by 0.5 mm/s on average, and its quadrupole couplings missed 83 measured ones of various elements, three of them Sb's, by 10% in the median."}, "notes": ["The parameters are for atoms at rest. Velocities are for the γ ray of 37.13 keV. The coupling is eQVzz, for the ground level's tabulated quadrupole moment Q of −543 mb (Stone, IAEA, INDC(NDS)-0833, 2021). A site's number counts its element's sites in the structure's order.", "The isomer shift is against InSb, from the density at the nucleus by a straight line that is fitted to the measured shifts of 16 sites. In our tests that line put InSb itself at +0.47 mm/s, and not at zero. How well it ranks similar crystals hasn't been tested.", "Spin–orbit coupling is left out, which can move the gradients at and beside Sb and Te. In our tests it moved some heavy elements' by next to nothing, and Bi's in Bi₂Se₃ by over half.", "Where the asymmetry is near 1, the signs and Vzz's axis say little."], "caution": "Some of these results are doubtful; see the notes after them.", "values": {"sites": {"Sb1": {"isomer_shift_mm_per_s": 1.45, "quadrupole_coupling_mm_per_s": 0.32, "Vzz_1e21_V_per_m2": -0.74, "asymmetry": 0.83, "Vzz_axis": "towards a neighbouring Sc"}, "Sb2": {"isomer_shift_mm_per_s": 1.33, "quadrupole_coupling_mm_per_s": 0.45, "Vzz_1e21_V_per_m2": -1.02, "asymmetry": 0.89, "Vzz_axis": "at 43° to its shortest bond (to Sc)"}}, "mean_isomer_shift_mm_per_s": 1.39}, "structure": {"cell": {"a": 7.082, "b": 4.08, "c": 7.081, "beta": 109.25}, "sites": [["Sc", "2m", 0.2328, 0, 0.7382], ["Sc", "2n", 0.2356, 0.5, 0.252], ["Sb", "1a", 0, 0, 0], ["Sb", "1e", 0.5, 0.5, 0], ["As", "1f", 0, 0.5, 0.5], ["Te", "1g", 0.5, 0, 0.5]], "relaxed_in": "r²SCAN", "starting_structure": "a calculated one from the Alexandria database"}, "ground_state": {"method": "r²SCAN", "program": "dft", "energy_above_hull_meV_per_atom": 47, "magnetic_order": "none"}, "notes_on_the_results": {"notes": ["At Sb2, a coarser mesh of k-points changes the quadrupole coupling by 0.04 mm/s.", "By Löwdin's projections, Sb1's valence shell holds 1.57 s and 4.08 p electrons, of which the p orbital along the axis of Vzz holds 1.36 electrons, and the two across it 1.36 each on average; Sb2's valence shell holds 1.63 s and 4.11 p electrons, of which the p orbital along the axis of Vzz holds 1.38 electrons, and the two across it 1.37 each on average. These counts move charge from anions to cations, so they compare only between sites with like neighbours, and to about 0.03 electron. In our tests an imbalance of under 0.2 electron followed the gradient poorly. In a few test crystals an s electron was worth about −19 mm/s of shift, and a p electron +1."]}, "run_times": {"this_property": ["r²SCAN single point with electric field gradients, 2 runs (8 atoms): 18 s (960 k-points) and 35 s (1,920 k-points) on 16 vCPUs (AMD EPYC).", "r²SCAN single point (8 atoms, 432 k-points): 13 s on 16 vCPUs (AMD EPYC).", "Together these used 18 vCPU-minutes."]}}